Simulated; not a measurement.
{"formula": "C4H4N2", "space_group": "P2_1/c", "property": "electric field gradients and quadrupole couplings", "method": {"name": "r²SCAN+rVV10", "program": "dft", "known_error": "In our tests on 74 crystals, 83 quadrupole couplings of various elements lay typically 10% from the measured ones, and within 25% four times in five, though small ones can be far off."}, "notes": ["The gradients are for atoms at rest. Vzz is the tensor's principal value of largest size. A coupling is the size of eQVzz/h, for the isotope's tabulated quadrupole moment Q (Stone, IAEA, INDC(NDS)-0833, 2021). A site's number counts its element's sites in the structure's order.", "Our tests had no ²H, and no ¹⁴N in a molecule. Where water or a CH₃, NH₃ or NH₄ group turns, a measured coupling is an average, and can be far smaller.", "The remaining notes are on the crystal's structure and ground state.", "In a crystal of molecules, the gap in r²SCAN+rVV10 was typically 35 to 45% narrower than by G₀W₀ in our tests."], "structure": {"cell": {"a": 10.927, "b": 3.572, "c": 10.92, "beta": 117.02}, "sites": [["C", "4e", 0.0509, 0.1176, 0.1296], ["C", "4e", 0.1285, 0.1257, 0.0581], ["C", "4e", 0.3705, 0.6193, 0.9412], ["C", "4e", 0.4508, 0.6291, 0.0831], ["H", "4e", 0.0926, 0.2169, 0.2351], ["H", "4e", 0.2337, 0.2264, 0.1078], ["H", "4e", 0.2652, 0.7205, 0.8954], ["H", "4e", 0.4102, 0.7366, 0.1506], ["N", "4e", 0.0783, 0.4918, 0.4283], ["N", "4e", 0.4192, 0.4899, 0.8573]], "relaxed_in": "r²SCAN+rVV10", "starting_structure": "a measured one from the Crystallography Open Database"}, "values": {"sites": {"C1": {"Vzz_1e21_V_per_m2": 3.22, "asymmetry": 0.62}, "C2": {"Vzz_1e21_V_per_m2": 3.15, "asymmetry": 0.57}, "C3": {"Vzz_1e21_V_per_m2": 3.22, "asymmetry": 0.59}, "C4": {"Vzz_1e21_V_per_m2": 3.17, "asymmetry": 0.59}, "H1": {"Vzz_1e21_V_per_m2": 2.65, "asymmetry": 0.07, "isotope": "2H", "quadrupole_coupling_size_MHz": 0.183, "highest_NQR_line_MHz": 0.14}, "H2": {"Vzz_1e21_V_per_m2": 2.78, "asymmetry": 0.07, "isotope": "2H", "quadrupole_coupling_size_MHz": 0.192, "highest_NQR_line_MHz": 0.148}, "H3": {"Vzz_1e21_V_per_m2": 2.68, "asymmetry": 0.07, "isotope": "2H", "quadrupole_coupling_size_MHz": 0.185, "highest_NQR_line_MHz": 0.142}, "H4": {"Vzz_1e21_V_per_m2": 2.65, "asymmetry": 0.07, "isotope": "2H", "quadrupole_coupling_size_MHz": 0.183, "highest_NQR_line_MHz": 0.141}, "N1": {"Vzz_1e21_V_per_m2": -10.4, "asymmetry": 0.49, "Vzz_axis": "at 58° to its shortest bond (to C)", "isotope": "14N", "quadrupole_coupling_size_MHz": 5.14, "highest_NQR_line_MHz": 4.48}, "N2": {"Vzz_1e21_V_per_m2": -10.5, "asymmetry": 0.5, "Vzz_axis": "at 58° to its shortest bond (to C)", "isotope": "14N", "quadrupole_coupling_size_MHz": 5.17, "highest_NQR_line_MHz": 4.51}}}, "ground_state": {"method": "r²SCAN+rVV10", "program": "dft", "energy_above_hull_meV_per_atom": 266, "magnetic_order": "none"}, "notes_on_the_results": {"notes": ["By Löwdin's projections, N1's p orbital along the axis of Vzz holds 1.62 electrons, and the two across it 1.12 each on average; N2's p orbital along the axis of Vzz holds 1.62 electrons, and the two across it 1.12 each on average. These counts move charge from anions to cations, so they compare only between sites with like neighbours, and to about 0.03 electron. In our tests such counts followed large changes of a gradient, but not always those of about 10%.", "The remaining notes are on the crystal's structure and ground state.", "Its volume ends 10% smaller and its cell's b ends 6% shorter than in the measured structure from which it began. The calculation leaves out thermal and zero-point expansion.", "Another structure of this formula, a measured one (COD 4516344) in space group Pna2_1, made of separate C₄H₄N₂ molecules whose atoms are bonded differently, lies 20 meV per atom below the crystal."]}, "run_times": {"this_property": ["r²SCAN+rVV10 single point with electric field gradients (40 atoms, 96 k-points): 8 s on 16 vCPUs (AMD EPYC).", "r²SCAN+rVV10 single point (40 atoms, 96 k-points): 14 s on 16 vCPUs (AMD EPYC).", "Together these used 5.9 vCPU-minutes."]}}